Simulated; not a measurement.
{"formula": "Y6AuTe3Se2", "space_group": "C2/m", "property": "electric field gradients and quadrupole couplings", "method": {"name": "r²SCAN+rVV10", "program": "dft", "known_error": "In our tests on 74 crystals, 83 quadrupole couplings of various elements lay typically 10% from the measured ones, and within 25% four times in five, though small ones can be far off."}, "notes": ["Spin–orbit coupling is left out, which can move the gradients at and beside Au and Te. In our tests it moved some heavy elements' by next to nothing, and Bi's in Bi₂Se₃ by over half."], "caution": "Some of these results are doubtful; see the notes after them.", "structure": {"cell": {"a": 7.313, "b": 12.62, "c": 7.405, "beta": 108.98}, "sites": [["Y", "4i", 0.2477, 0, 0.7732], ["Y", "8j", 0.2358, 0.1619, 0.2233], ["Au", "2a", 0, 0, 0], ["Te", "2d", 0, 0.5, 0.5], ["Te", "4h", 0, 0.1718, 0.5], ["Se", "4g", 0, 0.3347, 0]], "relaxed_in": "r²SCAN+rVV10", "starting_structure": "a calculated one from the Alexandria database"}, "values": {"sites": null}, "ground_state": {"method": "r²SCAN+rVV10", "program": "dft", "energy_above_hull_meV_per_atom": 0, "magnetic_order": "none"}, "notes_on_the_results": {"notes": ["The gradients are for atoms at rest. Vzz is the tensor's principal value of largest size, in 10²¹ V/m², and η its asymmetry. C_Q is the size of eQVzz/h, for ¹⁹⁷Au, which has spin 3/2 and Q = +547 mb (Stone, IAEA, INDC(NDS)-0833, 2021). A site's number counts its element's sites in the structure's order. None is given as a value, since a gradient at Au didn't settle.", "The gradient at Au didn't settle, since its Vzz of about +3.21 changes by 1.10 on a coarser mesh of k-points.", "Vzz at other sites: Y1 −5.25, Y2 −5.38, Te1 +6.82, Te2 +4.36, Se +0.59.", "At another element's site that isn't called unsure, a coarser mesh of k-points may change the gradient by up to a quarter, or by 0.04 × 10²¹ V/m² where it is small."]}, "run_times": {"this_property": ["r²SCAN+rVV10 single point with electric field gradients, 2 runs (12 atoms, 800 eV cutoff): 49 s (288 k-points) and 80 s (576 k-points) on 16 vCPUs (AMD EPYC)."]}}